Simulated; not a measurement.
{"material": "amorphous Si₂₅Sb₁₀As₇Se₅₈", "nominal_atomic_percent": {"As": 7.0, "Sb": 10.0, "Se": 58.0, "Si": 25.0}, "how_its_cells_were_made": "A learned potential (a NEP) cooled 6 melts of about 100 atoms (starting temperature 1200 K) at 0.7 K/ps, under 0.3 GPa, and another, PET-MAD, annealed them. VASP, in r²SCAN+rVV10 without spin, then relaxed each glass's atoms and volume at 0 K. The melts were cooled under a load, which was chosen to bring six trial glasses near their measured densities. So fast a quench leaves more disorder than a real glass has, and the composition may really crystallise or unmix.", "cell": "Number 5 of 6. One cell's values scatter about the glass's.", "atoms_in_the_cell": {"As": 7, "Sb": 9, "Se": 57, "Si": 25}, "structure": {"method": "A learned potential's quench, last relaxed in r²SCAN+rVV10 by our DFT code.", "cubic_cell_side_angstrom": 14.626, "positions_angstrom": {"As": [[9.42, 2.23, 1.22], [0.08, 14.56, 7.54], [9.03, 2.13, 10.14], [10.81, 0.62, 9.36], [8.95, 2.25, 13.34], [8.8, 13.5, 3.89], [9.57, 7.18, 4.69]], "Sb": [[13.89, 7.41, 6.96], [13.95, 2.49, 7.58], [8.58, 4.93, 3.6], [9.72, 11.86, 5.87], [1.09, 7.51, 0.61], [0.02, 10.79, 12.19], [4.1, 9.95, 12.24], [12.87, 2.26, 10.14], [14.04, 14.27, 10.12]], "Se": [[5.94, 1.55, 5.58], [3.05, 2.34, 7.75], [12.27, 2.52, 3.53], [3.06, 3.58, 4.39], [0.8, 5.6, 13.47], [5.81, 4.37, 10.25], [12.49, 7.11, 12.0], [0.18, 5.29, 2.78], [14.5, 12.19, 3.67], [5.21, 1.31, 2.14], [10.16, 4.33, 13.01], [3.9, 7.42, 9.23], [5.36, 0.81, 10.84], [1.9, 9.76, 13.78], [2.0, 4.67, 10.22], [11.13, 8.79, 8.78], [6.68, 2.99, 13.83], [11.36, 10.34, 4.5], [12.13, 5.42, 7.22], [1.36, 5.87, 6.7], [1.85, 0.19, 10.8], [1.56, 1.83, 1.73], [3.28, 11.19, 5.27], [4.38, 6.52, 12.81], [3.64, 5.09, 1.3], [4.12, 12.53, 12.53], [8.57, 6.65, 6.81], [14.21, 12.38, 14.23], [9.64, 5.87, 10.05], [10.34, 11.59, 14.56], [11.52, 5.71, 1.7], [4.67, 8.67, 2.58], [11.62, 0.2, 12.95], [9.22, 8.97, 12.12], [6.51, 12.82, 4.2], [6.16, 5.34, 4.29], [2.79, 14.55, 4.75], [7.53, 13.84, 8.21], [13.39, 8.64, 0.68], [0.17, 7.92, 9.34], [5.84, 9.87, 14.13], [9.27, 0.89, 5.21], [7.94, 8.74, 3.91], [8.31, 2.96, 7.99], [12.12, 14.03, 1.86], [11.8, 13.37, 6.32], [13.23, 2.77, 0.13], [1.23, 8.65, 4.05], [8.31, 13.37, 11.75], [4.65, 7.91, 5.98], [3.82, 12.39, 1.67], [14.44, 10.81, 6.86], [11.58, 11.68, 10.94], [6.97, 13.35, 0.46], [3.91, 13.58, 7.96], [8.1, 5.77, 1.2], [3.29, 2.88, 12.82]], "Si": [[12.97, 11.72, 5.33], [12.88, 9.07, 13.11], [10.52, 13.76, 11.22], [5.45, 2.84, 11.93], [9.88, 4.51, 0.62], [5.97, 7.59, 4.15], [10.92, 10.36, 12.73], [3.25, 1.56, 3.29], [11.71, 1.62, 1.46], [13.03, 4.04, 2.01], [10.64, 7.76, 10.8], [2.02, 3.93, 2.43], [1.82, 6.47, 8.83], [1.08, 10.77, 4.96], [4.0, 5.68, 10.68], [7.73, 1.06, 6.87], [3.0, 4.97, 13.74], [12.06, 13.11, 14.39], [3.45, 9.07, 4.46], [5.6, 13.69, 2.27], [7.52, 0.31, 10.25], [2.14, 0.39, 8.56], [4.07, 0.71, 6.55], [5.2, 12.05, 14.49], [10.45, 6.69, 8.06]]}}, "density": {"method": "The volume that VASP's r²SCAN+rVV10 gave after the learned potential's quench.", "known_error": "It was about 4% under the measured density in 32 chalcogenide glasses and films.", "g_per_cm3": 3.62}, "thermal_conductivity": {"method": "Calculated by the harmonic theory of Allen and Feldman, in r²SCAN+rVV10 without spin, by our plane-wave PAW DFT code. That relaxed the cell's atoms again at its volume, to 0.003 eV/Å, and found its force constants by perturbation theory, at 300 eV and Γ. They were interpolated to 4×4×4 wavevectors. The long-ranged forces of the Born charges are left out in this cell, where the filled and empty levels at that k-point, which may be a defect's, lie within 0.5 eV, and the levels there are smeared by 0.05 eV. A mode's diffusivity sums its couplings to the others by the heat flux, and we gave that sum's delta function a Gaussian's standard deviation of 0.48 meV, which is four spacings of the lower half of the modes. The modes have Bose–Einstein statistics, and the structure is frozen at every temperature. Anharmonicity, the long free paths of sound waves, any electrons' heat and a film's interfaces are left out.", "known_error": "It usually reads low, and it failed its check on changes. For about 35 chalcogenide glasses and films at room temperature, it gave a median of about 0.75 of the measured value, and 0.6 to 1.15 for eight in ten. Most bulk selenides read about 0.7, as did Ge₂Sb₂Te₅, the best-measured film, while one laboratory's films and two Te-rich glasses mostly read high. It followed the changes among bulk Ge–Ga–Se glasses, but among like tellurides it did worse than assuming none. Other temperatures are unchecked, and many such glasses soften or crystallise below 600 K.", "at_300_k_w_per_m_k": 0.131, "along_x_y_and_z_at_300_k_w_per_m_k": [0.166, 0.116, 0.112], "by_temperature_w_per_m_k": {"100 K": 0.114, "150 K": 0.122, "200 K": 0.127, "250 K": 0.129, "300 K": 0.131, "400 K": 0.133, "500 K": 0.134, "600 K": 0.135}}, "run_times": ["r²SCAN+rVV10 relaxation, perturbation theory and Allen–Feldman sums in our DFT code (98 atoms): 814 s on 16 vCPUs (AMD EPYC)."]}